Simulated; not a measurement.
{"formula": "Mg2ScPaN4", "space_group": "P2/m", "property": "effective masses", "method": {"name": "r²SCAN without spin–orbit coupling or phonons, as the bare bands' conductivity masses, averaged over each edge's carriers at 300 K", "program": "The DFT code and BoltzTraP2 26.3.1", "known_error": "We have no test on f bands, whose masses depend strongly on the functional."}, "notes": ["A carrier's mass is the harmonic mean over directions.", "The distance to the next band is the least at one k-point, among the states within 0.1 eV of the edge.", "In reality an actinide's 5f bands are much changed by spin–orbit coupling and by correlation, which are left out, so the figures for any edge that is made of them are only a rough guide.", "Coordinates of k are in the reciprocal axes of the conventional cell.", "The remaining notes are on the crystal's structure and ground state.", "Few compounds of Pa have been made, so a missing competing phase is likelier than usual.", "The gap in r²SCAN is typically 20 to 30% too narrow, by our tests.", "With spin–orbit coupling a gap in r²SCAN is usually too narrow, so it needn't be nearer the real one than the gap without."], "caution": "Some of these results are doubtful; see the notes after them.", "structure": {"cell": {"a": 5.464, "b": 3.368, "c": 5.665, "beta": 108.82}, "sites": [["Mg", "1a", 0, 0, 0], ["Mg", "1f", 0, 0.5, 0.5], ["Sc", "1e", 0.5, 0.5, 0], ["Pa", "1g", 0.5, 0, 0.5], ["N", "2m", 0.2631, 0, 0.754], ["N", "2n", 0.2584, 0.5, 0.2514]], "relaxed_in": "r²SCAN", "starting_structure": "a calculated one from the Alexandria database"}, "values": {"electron_mass_mₑ": 1.3, "electron_masses_by_direction_mₑ": {"along b": 0.7, "at 7° from the normal to the ab plane": 1.5, "at 7° from a": 7.7}, "electron_density_of_states_mass_mₑ": 1.9, "effective_density_of_conduction_states_at_300_K_per_cm3": 6.4e+19, "conduction_bottom_at": "zone-boundary point k = (0.5, 0, −0.5)", "distance_to_the_next_conduction_band_eV": 0.82, "hole_mass_mₑ": 0.96, "hole_masses_by_direction_mₑ": {"at 5° from [10−1]": 0.56, "along b": 1.4, "at 7° from [101]": 1.6}, "hole_density_of_states_mass_mₑ": 1.0, "effective_density_of_valence_states_at_300_K_per_cm3": 2.7e+19, "valence_top_at": "zone-boundary point k = (0, 0.5, 0.5)", "distance_to_the_next_valence_band_eV": 0.09}, "ground_state": {"method": "r²SCAN", "program": "dft", "energy_above_hull_meV_per_atom": 56, "magnetic_order": "none"}, "notes_on_the_results": {"notes": ["HSE06 puts the conduction bottom at Γ, so the electrons' masses may differ from these."]}, "run_times": {"this_property": ["r²SCAN single point with band energies, 2 runs (8 atoms, 96 k-points): 12 s (bands at 261 k-points) and 17 s (bands at 158 k-points) on 4 vCPUs (Intel Xeon).", "r²SCAN single point with band energies, 3 runs (8 atoms, 96 k-points): from 4 s (bands at 320 k-points) to 9 s (bands at 292 k-points) on 16 vCPUs, summing to 20 s.", "BoltzTraP2, band interpolation and Boltzmann transport (8 atoms, 4 bands, 671 irreducible k-points): 10 s on 4 vCPUs (Intel Xeon).", "Together these used 7.9 vCPU-minutes."]}}